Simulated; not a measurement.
{"formula": "BeO", "space_group": "P6_3mc", "property": "an insulator's quasiparticle gap, with spin–orbit coupling", "method": {"name": "G₀W₀ with spin–orbit coupling, starting from the crystal as relaxed in r²SCAN", "program": "dft", "run_in": "G₀W₀ from r²SCAN", "as_run": ["G₀W₀ from r²SCAN, by the DFT code, on the structure that r²SCAN relaxed in the DFT code, with the screening's full dependence on frequency and without phonons."], "in_general": "One step of many-body perturbation theory corrects the band edges, usually r²SCAN's. With elements beyond Ni, each then moves as spin–orbit coupling moves it in r²SCAN. Excitons and phonons are left out. On 23 heavy-atom crystals it missed measured gaps by 0.2 eV on average and 0.9 at worst, mostly too wide. Beyond those, CsF's was 0.8 too narrow. Copper's filled d levels make gaps about 1 eV too narrow, probably partly because our basis is incomplete. The DFT code calculates the quasiparticle levels, and r²SCAN's with and without the coupling. Our own scripts extrapolate the first in plane waves and k-points, interpolate them onto the crystal's denser bands, and add the coupling's effect.", "caveats": ["Leaving out phonons usually makes such a gap too wide, but G₀W₀ itself can fall short here, and the two errors then partly cancel: against measured gaps with the phonons' narrowing removed, G₀W₀ from r²SCAN was 0.3 eV too narrow in MgO and 0.9 in LiF.", "No parameter was fitted to measurement, but r²SCAN is G₀W₀'s usual start here because it came nearest to measured gaps in tests, which may have included this crystal."]}, "notes": ["G₀W₀ from r²SCAN, by the DFT code, on the structure that r²SCAN relaxed in the DFT code, with the screening's full dependence on frequency and without phonons.", "Leaving out phonons usually makes such a gap too wide, but G₀W₀ itself can fall short here, and the two errors then partly cancel: against measured gaps with the phonons' narrowing removed, G₀W₀ from r²SCAN was 0.3 eV too narrow in MgO and 0.9 in LiF."], "values": {"band_gap_by_G₀W₀_in_eV": 11.18, "least_direct_gap_by_G₀W₀_in_eV": 11.18, "excess_of_the_least_direct_gap_over_the_band_gap_by_G₀W₀_in_eV": 0}, "structure": {"cell": {"a": 2.69, "c": 4.37}, "sites": [["Be", "2b", "1/3", "2/3", 0], ["O", "2b", "1/3", "2/3", 0.3777]], "relaxed_in": "r²SCAN", "starting_structure": "a measured one from the Crystallography Open Database"}, "notes_on_the_results": {"notes": ["Band gap by G₀W₀: 11.18 eV, direct, at Γ. No atom is heavy enough for spin–orbit coupling to matter, so it wasn't calculated.", "In r²SCAN, G₀W₀'s two edge states lie 8.55 eV apart. With bare exact exchange in place of r²SCAN's exchange and correlation they would lie 18.8 eV apart, so screening takes back 7.6 eV. The quasiparticles' weights Z are 0.83 at the top and 0.87 at the bottom.", "Convergence: 245 k-points, with the screening and the empty bands cut off at 100 eV, give an unconverged 10.63 eV. Extrapolating the mesh, from 108 and 245 points, changes that by −0.01 eV. Extrapolating the basis, by runs with harder PAW files and cutoffs of up to 600 eV on a coarser mesh, changes it by +0.56 eV. The numerical error is about ±0.06 eV, mostly from the basis."], "on_the_method": {"caveats": ["The numerical error is about ±0.06 eV, mostly from the basis."], "uncertainty_of_the_calculation": {"band gap": "0.06 eV"}}}, "run_times": {"this_calculation": ["G₀W₀@r²SCAN quasiparticle energies with their ground state, 6 runs (4 atoms): from 2 s (18 k-points, 70 bands, 100 eV screening cutoff) to 3.9 min (18 k-points, 924 bands, 600 eV screening cutoff) on 4 vCPUs (Intel Xeon), summing to 5.9 min.", "r²SCAN single point with band energies (4 atoms, 486 k-points, bands at 37 k-points): 1 s on 4 vCPUs (Intel Xeon).", "Together these used 24 vCPU-minutes."]}}